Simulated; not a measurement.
{"formula": "Li2SnN2", "space_group": "P-3m1", "property": "relaxed structure and formation energy", "method": {"name": "r²SCAN", "program": "dft", "known_error": "On compounds other than oxides and halides in our tests, it missed measured formation enthalpies by 0.06 eV per atom and volumes by 1.6% on average. Its competing phases and elements may have used any of our builds. Put on one zero, their energies agreed within 0.13 meV per atom in nine of ten, but about one magnetic run in fifty ended in another state."}, "notes": ["A learned potential took the relaxation's first steps, and DFT finished it. No distortion of lower symmetry was looked for, except any that an order of spins or orbitals brings, so the crystal may be unstable against one.", "The values with spin–orbit coupling rest on a further run, with no atom moved. All the others leave it out.", "The hull is built from a list of measured and predicted phases of these elements, in the same method. Most of those were relaxed by a learned potential and then loosely by DFT, which in a few left the potential's cell as it was.", "The formation energy is relative to bcc Li, grey Sn and N₂ molecules.", "Our list of phases has no other structure of this formula, so none was compared.", "The relaxed crystal is itself among the listed phases, one from the Materials Project.", "The gap in r²SCAN is typically 20 to 30% too narrow, by our tests."], "structure": {"cell": {"a": 3.257, "c": 5.437}, "sites": [["Li", "2d", "1/3", "2/3", 0.3793], ["Sn", "1a", 0, 0, 0], ["N", "2d", "1/3", "2/3", 0.7742]], "relaxed_in": "r²SCAN", "before_relaxation": {"source": "a calculated one from the Materials Project", "space_group": "P-3m1", "cell": {"a": 3.258, "c": 5.429}, "sites": [["Li", "2d", "1/3", "2/3", 0.3794], ["Sn", "1a", 0, 0, 0], ["N", "2d", "1/3", "2/3", 0.7735]]}}, "values": {"formation_energy_eV_per_atom": -0.375, "energy_above_hull_meV_per_atom": 0, "cohesive_energy_eV_per_atom": 3.57, "band_gap_eV": 2.54, "gap_is_direct": false, "least_direct_gap_eV": 2.78, "density_g_per_cm3": 5.34, "volume_Å3_per_atom": 9.99, "magnetic_order": "none", "formation_energy_with_spin_orbit_eV_per_atom": -0.371, "band_gap_with_spin_orbit_eV": 2.55, "least_direct_gap_with_spin_orbit_eV": 2.78, "dimensions_of_bonding": 3, "is_polar": false, "nearest_neighbours_Å": {"Li–N": 2.06, "Sn–N": 2.25}, "neighbours": {"Li": "4 N (3 at 2.06 and 1 at 2.15 Å) [LiN₄ tetrahedron, angles 105 to 114°]", "Sn": "6 N at 2.25 Å [SnN₆ octahedron]", "N": "4 Li (3 at 2.06 and 1 at 2.15 Å) and 3 Sn at 2.25 Å"}, "shortest_distances_of_other_pairs_Å": {"Li–Li": 2.29, "Li–Sn": 2.79, "Sn–Sn": 3.26}, "lowest_mixture_of_other_formulas": [{"formula": "LiN", "space_group": "Immm", "share_of_atoms": 0.8, "formation_energy_eV_per_atom": -0.388, "structure_is_from": "OQMD"}, {"formula": "Sn", "share_of_atoms": 0.2}], "energy_above_that_mixture_meV_per_atom": -65}, "notes_on_the_results": {"notes": ["Through its 4 N, Li shares edges with 3 Li and 3 Sn, and corners with 6 Li (Li–N–Li 105°) and 6 Sn. Through its 6 N, Sn shares edges with 6 Li and 6 Sn, and corners with 12 Li.", "No moments survive from a start with parallel spins.", "The band gap is indirect, from a point near k = (0, 0.13, 0.17) to Γ. The least direct gap lies at Γ. Here k is in the reciprocal axes of the conventional cell."]}, "run_times": {"relaxation_and_ground_state": ["The learned potential PET-MAD, first guess at the structure, which DFT may not use (5 atoms): 12 s on 4 vCPUs (AMD EPYC).", "r²SCAN single point, 3 runs (5 atoms): from 3 s (972 k-points) to 7 s (144 k-points) on 4 vCPUs, summing to 14 s.", "r²SCAN relaxation (5 atoms, 240 k-points, 7 steps): 5 s on 4 vCPUs (AMD EPYC).", "r²SCAN single point with band energies, 3 runs (5 atoms, 240 k-points): from 3 s (bands at 19 k-points) to 4 s (bands at 174 k-points) on 4 vCPUs, summing to 10 s.", "r²SCAN+SOC single point with band energies (5 atoms, 144 k-points, bands at 11 k-points): 11 s on 4 vCPUs (AMD EPYC 9R45).", "Together these used 3.5 vCPU-minutes."]}}